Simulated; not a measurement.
{"formula": "NiPt", "space_group": "P-1", "property": "plasma frequency and Fermi velocity", "method": {"name": "r²SCAN", "program": "The DFT code and BoltzTraP2 26.3.1", "known_error": "In our tests on 28 metals, its plasma frequencies missed the measured ones by 13% in the median and were mostly too high, most of all in the magnets Fe and FeSn, at 1.7 and 2.6 times the measured."}, "notes": ["BoltzTraP2 interpolated the bands from 16634 irreducible k-points. The sums over the Fermi surface are at 300 K, without spin–orbit coupling. The plasma frequency is Drude's, unscreened. All electrons are taken to have one mean free path λ, which isn't calculated. Correlations that make electrons heavier are left out.", "These are the figures of the magnetic order that is given, and can change much with that order.", "The remaining notes are on the crystal's structure and ground state.", "r²SCAN can give a metal moments that are too large, or that the real one lacks, and can choose the wrong order."], "caution": "The crystal's structure or ground state is in some doubt; see the notes after the results.", "structure": {"cell": {"a": 4.564, "b": 5.328, "c": 7.037, "alpha": 68.3, "beta": 89.5, "gamma": 89.81}, "sites": [["Ni", "2i", 0.1644, 0.0896, 0.3297], ["Ni", "2i", 0.3331, 0.6626, 0.6675], ["Ni", "2i", 0.4992, 0.2539, 0.0025], ["Pt", "1a", 0, 0, 0], ["Pt", "1c", 0, 0.5, 0], ["Pt", "2i", 0.1753, 0.5822, 0.3307], ["Pt", "2i", 0.3384, 0.145, 0.6597]], "relaxed_in": "r²SCAN", "starting_structure": "a calculated one from the Alexandria database"}, "values": {"plasma_frequency_eV": 4.59, "rms_fermi_velocity_1e5_m_per_s": 3.46, "resistivity_times_mean_free_path_1e-16_ohm_m2": 10.5, "lowest_plasma_frequency_eV": 4.11, "highest_plasma_frequency_eV": 5.04, "resistivity_times_mean_free_path_along_best_axis_1e-16_ohm_m2": 8.55, "resistivity_times_mean_free_path_along_worst_axis_1e-16_ohm_m2": 12.4, "spin_polarisation_of_current_percent": 44}, "ground_state": {"method": "r²SCAN", "program": "dft", "energy_above_hull_meV_per_atom": 43, "magnetic_order": "ferromagnetic"}, "notes_on_the_results": {"notes": ["The plasma frequency is 5.04 eV at 3° from b, 4.56 at 7° from a and 4.11 at 6° from the normal to the ab plane, with a root mean square of 4.59.", "The resistivity times λ is 8.55 × 10⁻¹⁶ Ω m² at 3° from b, 11.3 at 5° from a and 12.4 at 5° from the normal to the ab plane, with a harmonic mean of 10.5.", "The mean plasma frequency is 3.89 eV for the majority spin and 2.43 eV for the minority spin, which add in squares. In these sums the two spins have 0.18 and 0.71 states per eV and atom, with root-mean-square velocities of 6.55 and 2.05 × 10⁵ m/s. With one relaxation time, the current's spin polarisation is 44%, in favour of the majority spin.", "The remaining notes are on the crystal's structure and ground state.", "The crystal lies 43 meV per atom above another structure of this formula, one from the Materials Project in space group P4/mmm."]}, "run_times": {"this_property": ["r²SCAN single point with band energies, 79 runs (12 atoms, 630 k-points, spin-polarised): from 66 s (bands at 346 k-points) to 3.0 min (bands at 300 k-points) on 16 vCPUs, summing to 2.0 h.", "BoltzTraP2, band interpolation and Boltzmann transport, 3 runs (12 atoms): from 17 s (24 bands, 242 irreducible k-points) to 34 s (24 bands, 1,802 irreducible k-points) on 4 vCPUs (AMD EPYC), summing to 72 s.", "BoltzTraP2, band interpolation and Boltzmann transport, 2 runs (12 atoms, 24 bands): 2.1 min (5,762 irreducible k-points) and 13 min (16,634 irreducible k-points) on 32 vCPUs (AMD EPYC).", "Together these used 40 vCPU-hours."]}}